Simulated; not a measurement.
{"formula": "Hf2Cu5Zn5", "space_group": "Pmmm", "property": "Bader charges", "method": {"name": "r²SCAN, with Bader's analysis of the density", "program": "our DFT code", "known_error": "In our tests on over 100 crystals, our DFT code's and VASP's mean charges of an element differed by 0.01 e in the median, and by about 0.3 e at most, in perchlorates, where our DFT code's match a calculation with all the electrons."}, "notes": ["Sites are numbered by element in the order of the structure's list, and are given only where an element's atoms differ by 0.05 e or more.", "A Bader charge is not an oxidation state: in a salt it's usually smaller, and in an alloy it also counts how the atoms share the space.", "Our own script averages the atoms' charges, and gives any maximum of the density on a bond between two like atoms of a non-metal or metalloid to those atoms.", "Electrons between the atoms, as in an electride, count as an atom's unless the density has a maximum there.", "The values leave out spin–orbit coupling."], "structure": {"cell": {"a": 4.109, "b": 4.897, "c": 8.435}, "sites": [["Hf", "1a", 0, 0, 0], ["Hf", "1g", 0, 0.5, 0.5], ["Cu", "1d", 0.5, 0, 0.5], ["Cu", "2q", 0, 0, 0.3352], ["Cu", "2r", 0, 0.5, 0.1665], ["Zn", "1f", 0.5, 0.5, 0], ["Zn", "4v", 0.5, 0.2501, 0.2546]], "relaxed_in": "r²SCAN", "starting_structure": "a calculated one from the Alexandria database"}, "values": {"mean_charges_e": {"Hf": 1.61, "Cu": -0.5, "Zn": -0.14}, "charges_of_unlike_sites_e": {"Hf1": 1.58, "Hf2": 1.63, "Cu1": -0.36, "Cu2": -0.5, "Cu3": -0.57}, "mean_basin_volumes_Å3": {"Hf": 15.8, "Cu": 13.8, "Zn": 13.9}}, "ground_state": {"method": "r²SCAN", "program": "our DFT code", "energy_above_hull_meV_per_atom": 28, "magnetic_order": "none"}, "run_times": {"this_property": ["Our DFT code, r²SCAN single point with Bader charges (12 atoms, 504 k-points): 2.1 min on 4 vCPUs (Intel Xeon)."]}}